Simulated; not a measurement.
{"formula": "Sr4Pt3Ga", "space_group": "Pmm2", "property": "Bader charges", "method": {"name": "r²SCAN, with Bader's analysis of the density", "program": "our DFT code", "known_error": "In our tests on over 100 crystals, our DFT code's and VASP's mean charges of an element differed by 0.01 e in the median, and by about 0.3 e at most, in perchlorates, where our DFT code's match a calculation with all the electrons."}, "notes": ["Sites are numbered by element in the order of the structure's list, and are given only where an element's atoms differ by 0.05 e or more.", "A Bader charge is not an oxidation state: in a salt it's usually smaller, and in an alloy it also counts how the atoms share the space.", "Our own script averages the atoms' charges, and gives any maximum of the density on a bond between two like atoms of a non-metal or metalloid to those atoms.", "Electrons between the atoms, as in an electride, count as an atom's unless the density has a maximum there.", "The values leave out spin–orbit coupling."], "structure": {"cell": {"a": 4.379, "b": 4.45, "c": 11.388}, "sites": [["Sr", "1a", 0, 0, 0], ["Sr", "1b", 0, 0.5, 0.303], ["Sr", "1c", 0.5, 0, 0.5133], ["Sr", "1d", 0.5, 0.5, 0.7776], ["Pt", "1a", 0, 0, 0.7226], ["Pt", "1b", 0, 0.5, 0.5739], ["Pt", "1c", 0.5, 0, 0.1996], ["Ga", "1d", 0.5, 0.5, 0.0983]], "relaxed_in": "r²SCAN", "starting_structure": "a calculated one from the Alexandria database"}, "values": {"mean_charges_e": {"Sr": 1.34, "Pt": -1.57, "Ga": -0.63}, "charges_of_unlike_sites_e": {"Pt1": -1.5, "Pt2": -1.5, "Pt3": -1.71}, "mean_basin_volumes_Å3": {"Sr": 20.8, "Pt": 36.1, "Ga": 30.5}}, "ground_state": {"method": "r²SCAN", "program": "our DFT code", "energy_above_hull_meV_per_atom": 45, "magnetic_order": "none"}, "run_times": {"this_property": ["Our DFT code, r²SCAN single point with Bader charges (8 atoms, 384 k-points): 48 s on 4 vCPUs (AMD EPYC)."]}}